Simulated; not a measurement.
{"formula": "GaTaO4", "space_group": "Pnc2", "property": "Pockels effect", "method": {"name": "r²SCAN perturbation theory for χ⁽²⁾, the Raman tensors, the Born charges and the vibrations at Γ, in a clamped cell at 0 K and at low optical frequency", "program": "The DFT code, with our own scripts for combining those by Veithen, Gonze and Ghosez's formula", "known_error": "In our tests on ten bulk crystals with gaps over 1.5 eV in r²SCAN, a main entry was typically 16% from the measured one and 0.6 to 1.3 times it, but three or four times off against films of AlN and GaN, and other entries were rougher."}, "notes": ["r is in Voigt's notation, with x, y and z along a, b and c. Symmetry gives the entries that aren't listed, and all change sign in the inverted crystal.", "Each largest value is over all polarisations of the light and directions of the field. The field's sense, which isn't given, is the one that makes r positive, and its parts' signs follow that.", "A field E changes the refractive index n by −n³rE/2.", "The values leave out spin–orbit coupling.", "The remaining notes are on the crystal's structure and ground state.", "In a wide-gap oxide of Ti, V, Nb, Ta, Mo or W, the gap in r²SCAN is typically 0 to 15% below the measured edge of absorption, by our tests."], "caution": "The crystal's structure or ground state is in some doubt; see the notes after the results.", "structure": {"cell": {"a": 4.935, "b": 4.637, "c": 5.575}, "sites": [["Ga", "2a", 0, 0, 0], ["Ta", "2b", 0.5, 0, 0.3548], ["O", "4c", 0.1776, 0.2294, 0.2796], ["O", "4c", 0.3289, 0.7246, 0.5561]], "relaxed_in": "r²SCAN", "starting_structure": "a calculated one from the Materials Project"}, "values": {"largest_r_pm_per_V": 5.19, "largest_n3r_pm_per_V": 49.2, "largest_n3r_over_the_permittivity_along_the_field_pm_per_V": 2.53, "of_the_largest_r": {"light_polarised": "along c", "field": "along c", "electrons_part_pm_per_V": 0.46, "ions_part_pm_per_V": 4.73, "clamped_permittivity_along_the_field": 19.4, "vibrations_that_give_most": [{"frequency_cm-1": 268, "part_pm_per_V": 1.89, "kinetic_energy": "78% on O and 19% on Ga"}, {"frequency_cm-1": 471, "part_pm_per_V": 1.26, "kinetic_energy": "99% on O"}, {"frequency_cm-1": 325, "part_pm_per_V": 0.98, "kinetic_energy": "96% on O"}]}, "r_pm_per_V": {"r33": 5.19, "r51": 2.06, "r42": 1.89, "r13": 1.89, "r23": 1.12}, "electrons_parts_pm_per_V": {"r33": 0.46, "r51": 0.06, "r42": 0.01, "r13": 0.06, "r23": 0.01}, "ions_parts_pm_per_V": {"r33": 4.73, "r51": 2.0, "r42": 1.88, "r13": 1.83, "r23": 1.11}, "refractive_indices_for_light_polarised": {"along a": 2.178, "along b": 2.212, "along c": 2.116}}, "ground_state": {"method": "r²SCAN", "program": "dft", "energy_above_hull_meV_per_atom": 27, "magnetic_order": "none"}, "notes_on_the_results": {"notes": ["The electrons' response keeps r²SCAN's own gap, which is about 4.0 eV on its k-mesh, though a mesh can miss the band edges. The cell is clamped, as above its acoustic resonances, so the part that a piezoelectric strain adds is left out.", "The product n³r is largest for about the same light and field as r.", "The ratio of n³r to the clamped permittivity along the field is largest for about the same light and field as r.", "The remaining notes are on the crystal's structure and ground state.", "The crystal lies 27 meV per atom above another structure of this formula, one built by analogy with a form of InTaO₄, in space group P2/c."]}, "run_times": {"this_property": ["r²SCAN DFPT Raman tensors and χ⁽²⁾ with their ground state (12 atoms, 48 k-points, 80-point k-mesh for the density and further k-points of its own for the field's response): 25 s on 16 vCPUs (AMD EPYC).", "r²SCAN DFPT Γ-point phonons, permittivity and Born charges with their ground state (12 atoms, 72 k-points, further k-points of its own for the field's response): 70 s on 4 vCPUs (Intel Xeon 6975P-C).", "Together these used 11 vCPU-minutes."]}}